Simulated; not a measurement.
{"series": "The ions of RhF₂₋ₙ(OH)ₙ, in the gas", "what_changes": "the number of F ligands that OH replaces, n", "about": "These values are gathered from the members' own records, and the series may have further members that aren't given here. A pair of members is compared in the methods that have both. The methods disagree on it if two put it in opposite orders, each by more than any stated margin, and it's otherwise too close to tell if one is within that margin. Signs are counted likewise. A percentage is null where the mean size is within the margin. Agreement between methods doesn't show that they're right.", "quantities": [{"quantity": "the vertical ionisation energy, in eV", "methods_and_checks": ["Single points in PySCF, in a triple-zeta basis with diffuse functions (quadruple zeta for CCSD(T)), on ωB97X-D3(BJ) structures, with a shared spin–orbit shift and, unless the value is vertical, zero-point energy. A member may never have been made. The check that follows covers only the members that are marked as within it. On 24 measured vertical ionisation energies of transition metals' compounds (d⁰ and d¹⁰ halides and oxides, metallocenes and two carbonyls), ωB97M-V is off by a mean of 0.22 eV (2.3%), which passes the limit of 5% that was set beforehand, as do its trends."], "members": [{"member": "RhF2", "ωB97M-V": 11.05, "PBE0-D3(BJ)": 10.96, "r²SCAN-D4": 10.67, "B2GP-PLYP-D3(BJ)": 10.99, "CCSD(T)": 11.04}, {"member": "RhF(OH)", "note": "In the reference determinant of CCSD(T), RhF(OH)⁺ at the neutral's structure is a mixture of spins (⟨S²⟩ is 2.28, against 2.00 for a pure triplet), which makes CCSD(T) and B2GP-PLYP-D3(BJ) less sure.", "ωB97M-V": 10.15, "PBE0-D3(BJ)": 10.04, "r²SCAN-D4": 9.75, "B2GP-PLYP-D3(BJ)": 10.54, "CCSD(T)": 10.2}, {"member": "Rh(OH)2", "ωB97M-V": 9.39, "PBE0-D3(BJ)": 9.27, "r²SCAN-D4": 9.0, "B2GP-PLYP-D3(BJ)": 9.34, "CCSD(T)": 9.39}], "agreement": {"margin": 0.05, "all methods": {"on_each_member's_sign": {"agree": 3, "disagree": 0}, "on_each_pair's_order": {"agree": 3, "disagree": 0}}, "PBE0-D3(BJ) against ωB97M-V": {"on_each_member's_sign": {"agree": 3, "disagree": 0}, "on_each_pair's_order": {"agree": 3, "disagree": 0}, "mean_difference": -0.107, "mean_absolute_difference_as_percent_of_the_mean_size": 1.0, "mean_absolute_difference_in_changes_between_members_as_percent_of_their_mean_size": 1.8}, "r²SCAN-D4 against ωB97M-V": {"on_each_member's_sign": {"agree": 3, "disagree": 0}, "on_each_pair's_order": {"agree": 3, "disagree": 0}, "mean_difference": -0.39, "mean_absolute_difference_as_percent_of_the_mean_size": 3.8, "mean_absolute_difference_in_changes_between_members_as_percent_of_their_mean_size": 1.2}, "B2GP-PLYP-D3(BJ) against ωB97M-V": {"on_each_member's_sign": {"agree": 3, "disagree": 0}, "on_each_pair's_order": {"agree": 3, "disagree": 0}, "mean_difference": 0.0933, "mean_absolute_difference_as_percent_of_the_mean_size": 1.6, "mean_absolute_difference_in_changes_between_members_as_percent_of_their_mean_size": 27.1}, "CCSD(T) against ωB97M-V": {"on_each_member's_sign": {"agree": 3, "disagree": 0}, "on_each_pair's_order": {"agree": 3, "disagree": 0}, "mean_difference": 0.0133, "mean_absolute_difference_as_percent_of_the_mean_size": 0.2, "mean_absolute_difference_in_changes_between_members_as_percent_of_their_mean_size": 3.6}}}, {"quantity": "the adiabatic ionisation energy, in eV", "methods_and_checks": ["Single points in PySCF, in a triple-zeta basis with diffuse functions (quadruple zeta for CCSD(T)), on ωB97X-D3(BJ) structures, with a shared spin–orbit shift and, unless the value is vertical, zero-point energy. A member may never have been made. Each ion has the lowest form that any start reached. Other isomers weren't searched for, and may lie lower. The check that follows covers only the members that are marked as within it. On 23 measured adiabatic ionisation energies of transition metals' compounds (small oxides, carbonyls, Cp compounds and three monofluorides), ωB97M-V is off by a mean of 0.22 eV (2.9%), which passes the limit of 5% that was set beforehand, as do its trends."], "members": [{"member": "RhF2", "ωB97M-V": 10.78, "PBE0-D3(BJ)": 10.69, "r²SCAN-D4": 10.5, "B2GP-PLYP-D3(BJ)": 10.76, "CCSD(T)": 10.82}, {"member": "RhF(OH)", "ωB97M-V": 9.92, "PBE0-D3(BJ)": 9.82, "r²SCAN-D4": 9.64, "B2GP-PLYP-D3(BJ)": 9.87, "CCSD(T)": 9.95}, {"member": "Rh(OH)2", "note": "The triplet of Rh(OH)2⁺ lies too close to its singlet to be sure of its spin.", "ωB97M-V": 9.16, "PBE0-D3(BJ)": 9.16, "r²SCAN-D4": 8.92, "B2GP-PLYP-D3(BJ)": 9.01, "CCSD(T)": 9.01}], "agreement": {"margin": 0.05, "all methods": {"on_each_member's_sign": {"agree": 3, "disagree": 0}, "on_each_pair's_order": {"agree": 3, "disagree": 0}}, "PBE0-D3(BJ) against ωB97M-V": {"on_each_member's_sign": {"agree": 3, "disagree": 0}, "on_each_pair's_order": {"agree": 3, "disagree": 0}, "mean_difference": -0.0633, "mean_absolute_difference_as_percent_of_the_mean_size": 0.6, "mean_absolute_difference_in_changes_between_members_as_percent_of_their_mean_size": 6.2}, "r²SCAN-D4 against ωB97M-V": {"on_each_member's_sign": {"agree": 3, "disagree": 0}, "on_each_pair's_order": {"agree": 3, "disagree": 0}, "mean_difference": -0.267, "mean_absolute_difference_as_percent_of_the_mean_size": 2.7, "mean_absolute_difference_in_changes_between_members_as_percent_of_their_mean_size": 2.5}, "B2GP-PLYP-D3(BJ) against ωB97M-V": {"on_each_member's_sign": {"agree": 3, "disagree": 0}, "on_each_pair's_order": {"agree": 3, "disagree": 0}, "mean_difference": -0.0733, "mean_absolute_difference_as_percent_of_the_mean_size": 0.7, "mean_absolute_difference_in_changes_between_members_as_percent_of_their_mean_size": 8.0}, "CCSD(T) against ωB97M-V": {"on_each_member's_sign": {"agree": 3, "disagree": 0}, "on_each_pair's_order": {"agree": 3, "disagree": 0}, "mean_difference": -0.0267, "mean_absolute_difference_as_percent_of_the_mean_size": 0.7, "mean_absolute_difference_in_changes_between_members_as_percent_of_their_mean_size": 11.7}}}, {"quantity": "the adiabatic electron affinity, in eV", "methods_and_checks": ["Single points in PySCF, in a triple-zeta basis with diffuse functions (quadruple zeta for CCSD(T)), on ωB97X-D3(BJ) structures, with a shared spin–orbit shift and, unless the value is vertical, zero-point energy. A member may never have been made. Each ion has the lowest form that any start reached. Other isomers weren't searched for, and may lie lower. The check that follows covers only the members that are marked as within it. On 36 measured adiabatic electron affinities of transition metals' compounds (mostly oxides and carbonyls, with only two halides), ωB97M-V is off by a mean of 0.20 eV (9.8%), which passes the limit of 12% that was set beforehand, as do its trends."], "members": [{"member": "RhF2", "ωB97M-V": 2.51, "PBE0-D3(BJ)": 2.42, "r²SCAN-D4": 2.56, "B2GP-PLYP-D3(BJ)": 2.64, "CCSD(T)": 2.66}, {"member": "RhF(OH)", "ωB97M-V": 2.2, "PBE0-D3(BJ)": 2.11, "r²SCAN-D4": 2.24, "B2GP-PLYP-D3(BJ)": 2.32, "CCSD(T)": 2.38}, {"member": "Rh(OH)2", "ωB97M-V": 1.94, "PBE0-D3(BJ)": 1.83, "r²SCAN-D4": 1.95, "B2GP-PLYP-D3(BJ)": 2.06, "CCSD(T)": 2.12}], "agreement": {"margin": 0.05, "all methods": {"on_each_member's_sign": {"agree": 3, "disagree": 0}, "on_each_pair's_order": {"agree": 3, "disagree": 0}}, "PBE0-D3(BJ) against ωB97M-V": {"on_each_member's_sign": {"agree": 3, "disagree": 0}, "on_each_pair's_order": {"agree": 3, "disagree": 0}, "mean_difference": -0.0967, "mean_absolute_difference_as_percent_of_the_mean_size": 4.4, "mean_absolute_difference_in_changes_between_members_as_percent_of_their_mean_size": 3.5}, "r²SCAN-D4 against ωB97M-V": {"on_each_member's_sign": {"agree": 3, "disagree": 0}, "on_each_pair's_order": {"agree": 3, "disagree": 0}, "mean_difference": 0.0333, "mean_absolute_difference_as_percent_of_the_mean_size": 1.5, "mean_absolute_difference_in_changes_between_members_as_percent_of_their_mean_size": 7.0}, "B2GP-PLYP-D3(BJ) against ωB97M-V": {"on_each_member's_sign": {"agree": 3, "disagree": 0}, "on_each_pair's_order": {"agree": 3, "disagree": 0}, "mean_difference": 0.123, "mean_absolute_difference_as_percent_of_the_mean_size": 5.6, "mean_absolute_difference_in_changes_between_members_as_percent_of_their_mean_size": 1.8}, "CCSD(T) against ωB97M-V": {"on_each_member's_sign": {"agree": 3, "disagree": 0}, "on_each_pair's_order": {"agree": 3, "disagree": 0}, "mean_difference": 0.17, "mean_absolute_difference_as_percent_of_the_mean_size": 7.7, "mean_absolute_difference_in_changes_between_members_as_percent_of_their_mean_size": 5.3}}}, {"quantity": "the peak of the total cross section for ionisation by electrons, in Å²", "methods_and_checks": ["The binary-encounter-Bethe (BEB) model, on PySCF's Hartree–Fock orbitals with its threshold moved to DFT's ionisation energy, or on G₀W₀'s levels from ωB97X-D3(BJ). Both have core potentials beyond Ne. On 1 measured peak cross section of a transition metal's compound, BEB on Hartree–Fock's levels is off by 0.30 Å² (2.0%), but that is too few to judge."], "members": [{"member": "RhF2", "BEB on Hartree–Fock's levels": 6.24, "BEB on G₀W₀'s levels": 7.81}, {"member": "RhF(OH)", "BEB on Hartree–Fock's levels": 7.24, "BEB on G₀W₀'s levels": 9.08}, {"member": "Rh(OH)2", "BEB on Hartree–Fock's levels": 8.38, "BEB on G₀W₀'s levels": 10.5}], "agreement": {"BEB on G₀W₀'s levels against BEB on Hartree–Fock's levels": {"on_each_member's_sign": {"agree": 3, "disagree": 0}, "on_each_pair's_order": {"agree": 3, "disagree": 0}, "mean_difference": 1.84, "mean_absolute_difference_as_percent_of_the_mean_size": 25.3, "mean_absolute_difference_in_changes_between_members_as_percent_of_their_mean_size": 25.7}}}, {"quantity": "the mean static electronic polarisability, in Å³", "methods_and_checks": ["ωB97M-V without its VV10 term, in PySCF, with all electrons in x2c-TZVPPall and diffuse functions. The polarisability is the electronic part alone, from the dipole in small static fields. The check that follows covers only the members that are marked as within it. On 16 measured polarisabilities (of hydrides, halides, three metallocenes and OsO4), ωB97M-V is off by a mean of 0.31 Å³ (3.6%), which passes the limit of 6% that was set beforehand, as do its trends."], "members": [{"member": "RhF2", "ωB97M-V": 4.5}, {"member": "RhF(OH)", "ωB97M-V": 5.58}, {"member": "Rh(OH)2", "ωB97M-V": 6.76}]}]}